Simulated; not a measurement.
{"formula": "BaTiS3", "space_group": "Cmc2_1", "property": "refractive index and optical absorption", "method": {"name": "r²SCAN by independent particles, moved to HSE06's gap, without excitons, local fields, phonons or spin–orbit coupling", "program": "dft", "known_error": "In our tests on 54 crystals with direct gaps over 1.2 eV, it missed the refractive index measured below the gap by 3% on average, while Abbe numbers were about a quarter too high, and absorption near the edge was often only half the measured."}, "caution": "Some of these results are doubtful; see the notes after them.", "structure": {"cell": {"a": 6.798, "b": 11.794, "c": 5.836}, "sites": [["Ba", "4a", 0, 0.1655, 0], ["Ti", "4a", 0, 0.4772, 0.2654], ["S", "4a", 0, 0.328, 0.5052], ["S", "8b", 0.2444, 0.4211, 0.9911]], "relaxed_in": "r²SCAN", "starting_structure": "a calculated one from the Open Quantum Materials Database"}, "values": {"refractive_index_at_long_wavelengths": 2.97, "electronic_permittivity": 8.79, "refractive_index_at_589_nm": 2.78, "refractive_index_at_589_nm_by_polarisation": {"along a": 2.99, "along b": 2.95, "along c": 2.39}, "birefringence_at_long_wavelengths": 0.53, "birefringence_at_589_nm": 0.603, "abbe_number": null, "onset_of_direct_absorption_at_1_per_μm_eV": 1.26, "onset_above_band_gap_eV": 0.53, "onset_of_direct_absorption_at_10_per_μm_eV": 1.56, "direct_absorption_at_589_nm_per_μm": 10, "efficiency_of_an_ideal_solar_cell_0.5_μm_thick_by_direct_absorption_percent": 15.6}, "measured": ["Measured on BaTiS3 (P63/mmc): refractive index 3.37 (along c, polarised FTIR with ellipsometry).", "Measured on BaTiS3 (P63/mmc): refractive index 2.61 (in the basal plane, polarised FTIR with ellipsometry).", "Measured on BaTiS3 (P63cm): size of the birefringence 0.8 (at 4000 nm, polarised FTIR reflectance with ellipsometry).", "Measured on BaTiS3 (hexagonal, P63cm): size of the birefringence 0.76 (single crystal, maximum value)."], "ground_state": {"method": "r²SCAN", "program": "dft", "energy_above_hull_meV_per_atom": 0, "magnetic_order": "none"}, "notes_on_the_results": {"notes": ["Every transition is moved up by 0.50 eV, which makes the least direct gap 0.73 eV, as in HSE06. That is also its band gap.", "The transition across r²SCAN's least direct gap, at Γ, is forbidden or nearly so: its Kane energy 2|p|²/m is under 0.01 eV. The first transition at that point whose mean Kane energy is 1 eV or more lies 0.66 eV higher.", "Direct absorption that is under 1 per μm, but can still matter in a thick piece, begins at the least direct gap of 0.73 eV.", "Some polarisation reaches 1 per μm at 1.21 eV, and at 1.36 eV all of them do, a spread of 0.15 eV. By axis, it is first reached at 1.21 eV along a, 1.36 eV along b and 1.35 eV along c.", "Up to 8 eV, the mean ε₂, smoothed by 0.1 eV, has peaks of 7.2 at 1.7 eV, 7.5 at 2.9 eV, 8.0 at 4.6 eV and 6.8 at 6.5 eV.", "Light of 589 nm lies above the direct gap, so the index there is the real part of a complex one, which we haven't tested and which can change fast with the wavelength. The mean index rises by 0.7236 from 656 to 486 nm, for an Abbe number of 2.5, which doesn't count, since the crystal absorbs at or near those wavelengths.", "Sunlight (AM1.5G) offers 59.0 mA/cm² above the band gap of 0.73 eV, of which a film 500 nm thick on a mirror, with no reflection at its front, absorbs 38.5. With only the radiative loss of a perfect absorber with that gap, a film's efficiency would be 15.6%. That is as uncertain as the absorption near the edge.", "The shift exceeds the gap that it corrects, so the strength of the absorption near the edge is uncertain.", "The onsets share the error of HSE06's gap. In our tests on 27 semiconductors to which it gave under 1 eV, HSE06 missed the measured gap by 0.2 eV on average.", "The remaining notes are on the crystal's structure and ground state.", "In r²SCAN, a gap as narrow as this crystal's is often half the real one, or less."]}, "run_times": {"this_property": ["HSE06 single point, 2 runs (10 atoms, 64 k-points): 16 to 17 s each on 16 vCPUs (AMD EPYC).", "HSE06 single point with band energies (10 atoms, 64 k-points, bands at 4 k-points): 22 s on 16 vCPUs (AMD EPYC).", "r²SCAN single point with independent-particle optics (10 atoms, 144 k-points, 36-point k-mesh for the optics, 104 bands, k·p interpolation between the k-points): 47 s on 4 vCPUs (AMD EPYC).", "r²SCAN single point with independent-particle optics (10 atoms, 144 k-points, 1 k-point for the optics, 33 empty bands): 28 s on 4 vCPUs (AMD EPYC).", "Together these used 20 vCPU-minutes."]}}